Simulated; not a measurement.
{"formula": "CsSrNbS4", "space_group": "P2_1/m", "property": "effective masses", "method": {"name": "r²SCAN+rVV10 without spin–orbit coupling or phonons, as the bare bands' conductivity masses, averaged over each edge's carriers at 300 K", "program": "The DFT code and BoltzTraP2 26.3.1", "known_error": "In our tests against HSE06 with spin–orbit coupling, r²SCAN's mean masses were 8% off for the electrons of 12 semiconductors and 13% off for the holes of nine, which were mostly too light."}, "notes": ["A carrier's mass is the harmonic mean over directions.", "The distance to the next band is the least at one k-point, among the states within 0.1 eV of the edge.", "Coordinates of k are in the reciprocal axes of the conventional cell.", "The remaining notes are on the crystal's structure and ground state.", "The gap in r²SCAN+rVV10 is typically 20 to 30% too narrow, by our tests."], "values": {"electron_mass_mₑ": 1.5, "electron_masses_by_direction_mₑ": {"along b": 0.77, "at 8° from [10−1]": 2.3, "at 10° from [101]": 3.8}, "electron_density_of_states_mass_mₑ": 1.9, "effective_density_of_conduction_states_at_300_K_per_cm3": 6.5e+19, "conduction_bottom_at": "Γ", "distance_to_the_next_conduction_band_eV": 0.23, "hole_mass_mₑ": 1.5, "hole_masses_by_direction_mₑ": {"along b": 0.6, "at 2° from a": 4.7, "at 2° from the normal to the ab plane": 17}, "hole_density_of_states_mass_mₑ": 3.6, "effective_density_of_valence_states_at_300_K_per_cm3": 1.7e+20, "valence_top_at": "near k = (0.33, 0, 0.26)", "distance_to_the_next_valence_band_eV": 0.01}, "structure": {"cell": {"a": 6.951, "b": 6.942, "c": 9.458, "beta": 108.31}, "sites": [["Cs", "2e", 0.2207, 0.25, 0.4348], ["Sr", "2e", 0.2694, 0.25, 0.9519], ["Nb", "2e", 0.7093, 0.25, 0.8229], ["S", "2e", 0.9058, 0.25, 0.0644], ["S", "2e", 0.9064, 0.25, 0.6709], ["S", "4f", 0.5047, 0.0068, 0.217]], "relaxed_in": "r²SCAN+rVV10", "starting_structure": "a calculated one from the Alexandria database"}, "ground_state": {"method": "r²SCAN+rVV10", "program": "dft", "energy_above_hull_meV_per_atom": 0, "magnetic_order": "none"}, "run_times": {"this_property": ["r²SCAN+rVV10 single point with band energies, 5 runs (14 atoms, 24 k-points): from 8 s (bands at 39 k-points) to 23 s (bands at 320 k-points) on 16 vCPUs (Intel Xeon), summing to 82 s.", "r²SCAN+rVV10 single point with band energies (14 atoms, 24 k-points, bands at 1 k-point): 11 s on 4 vCPUs (Intel Xeon).", "BoltzTraP2, band interpolation and Boltzmann transport (14 atoms, 9 bands, 448 irreducible k-points): 4 s on 4 vCPUs (AMD EPYC).", "Together these used 23 vCPU-minutes."]}}